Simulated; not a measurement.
{"formula": "NdOBr", "space_group": "P4/nmm", "property": "refractive index and optical absorption", "method": {"name": "r²SCAN by independent particles, moved to HSE06's gap, without excitons, local fields, phonons or spin–orbit coupling", "program": "our DFT code"}, "notes": ["Local fields would lower the index and the absorption most for light polarised perpendicular to its layers. In our tests on four layered semiconductors, that index less the one within the layers was 0.2 to 0.6 too high, so a large birefringence may be half the real one, and a small one many times too small or of the wrong sign. The 4f electrons of Nd are held in the core, so every transition from or to them is missing, and the real crystal can absorb light below these onsets.", "The remaining notes are on the crystal's structure and ground state.", "Nd is calculated as trivalent, with its 4f electrons held in the core, so their moment and levels are left out. Its PAW file is pslibrary's, regenerated with an added f projector that was set by agreement with VASP.", "The gap in r²SCAN is usually too narrow, but the 4f levels that are left out, above all Pr's and Tb's, can really lie inside a wide gap, and make the real one narrower still."], "caution": "The crystal's structure or ground state is in some doubt; see the notes after the results.", "structure": {"origin_choice": 2, "cell": {"a": 4.013, "c": 8.189}, "sites": [["Nd", "2c", 0.25, 0.25, 0.1462], ["O", "2a", 0.75, 0.25, 0], ["Br", "2c", 0.25, 0.25, 0.6584]], "relaxed_in": "r²SCAN", "starting_structure": "a measured one from the Crystallography Open Database"}, "values": {"refractive_index_at_long_wavelengths": 2.0, "electronic_permittivity": 4.01, "refractive_index_at_589_nm": 2.04, "refractive_index_at_589_nm_by_polarisation": {"across c": 2.07, "along c": 1.98}, "birefringence_at_long_wavelengths": 0.085, "birefringence_at_589_nm": 0.09, "abbe_number": 35, "onset_of_direct_absorption_at_1_per_μm_eV": 6.08, "onset_above_band_gap_eV": 0.44, "onset_of_direct_absorption_at_10_per_μm_eV": 6.23, "direct_absorption_at_589_nm_per_μm": 0, "efficiency_of_an_ideal_solar_cell_0.5_μm_thick_by_direct_absorption_percent": 0.0}, "ground_state": {"method": "r²SCAN", "program": "our DFT code", "energy_above_hull_meV_per_atom": 0, "magnetic_order_without_4f_moments": "none"}, "notes_on_the_results": {"notes": ["Every transition is moved up by 0.69 eV, which makes the least direct gap 5.65 eV, as in HSE06. That is also its band gap.", "The transition across r²SCAN's least direct gap, at Γ, is forbidden or nearly so: its Kane energy 2|p|²/m is under 0.01 eV. The first transition at that point whose mean Kane energy is 1 eV or more lies 0.40 eV higher.", "Direct absorption that is under 1 per μm, but can still matter in a thick piece, begins at the least direct gap of 5.65 eV.", "The polarisations' onsets lie close together: their spread, from where one reaches 1 per μm to where all do, is 0.06 eV.", "Up to 13 eV, the mean ε₂, smoothed, has peaks of 6.8 at 7.4 eV and 8.6 at 9.0 eV.", "The onsets share the error of HSE06's gap. In our tests on crystals other than halides to which it gave 4 to 6 eV, HSE06 missed 14 measured band gaps by 0.4 eV on average, nearly always too narrow, and 28 edges of absorption by as much, either way.", "The remaining notes are on the crystal's structure and ground state.", "Its volume ends 7% larger and its cell's c ends 7% longer than in the measured structure from which it began, which is beyond the usual error."], "on_the_method": {"known_error": "We have no test with 4f electrons held in the core, and in our tests on 54 other crystals with direct gaps over 1.2 eV, it missed the refractive index measured below the gap by 3% on average."}}, "run_times": {"this_property": ["Our DFT code, HSE06 single point with band energies (6 atoms, 75 k-points, bands at 3 k-points): 26 s on 16 vCPUs (AMD EPYC).", "Our DFT code, r²SCAN single point with independent-particle optics, 2 runs (6 atoms, 128 k-points): 6 s (1 k-point for the optics, 25 empty bands) and 33 s (36 empty bands) on 4 vCPUs.", "Together these used 9.5 vCPU-minutes."]}}